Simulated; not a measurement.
{"formula": "Na2PdIn2O6", "space_group": "C2/m", "property": "effective masses", "method": {"name": "r²SCAN without spin–orbit coupling or phonons, as the bare bands' conductivity masses, averaged over each edge's carriers at 300 K", "program": "The DFT code and BoltzTraP2 26.3.1"}, "notes": ["A carrier's mass is the harmonic mean over directions.", "The distance to the next band is the least at one k-point, among the states within 0.1 eV of the edge.", "Coordinates of k are in the reciprocal axes of the conventional cell.", "The remaining notes are on the crystal's structure and ground state.", "The gap of an oxide of Zn, Cd, In or tetravalent Sn in r²SCAN is often half the real one."], "caution": "Some of these results are doubtful; see the notes after them.", "values": {"electron_mass_mₑ": 3.7, "electron_masses_by_direction_mₑ": {"along [101]": 2.3, "along b": 3.5, "at 2° from [10−1]": 11}, "electron_density_of_states_mass_mₑ": 6.0, "effective_density_of_conduction_states_at_300_K_per_cm3": 3.7e+20, "conduction_bottom_at": "zone-boundary point k = (0, 1, 0.5)", "distance_to_the_next_conduction_band_eV": 0.25, "hole_mass_mₑ": 3.6, "hole_masses_by_direction_mₑ": {"along b": 2.2, "at 7° from a": 3.4, "at 7° from the normal to the ab plane": 12}, "hole_density_of_states_mass_mₑ": 9.9, "effective_density_of_valence_states_at_300_K_per_cm3": 7.8e+20, "valence_top_at": "zone-boundary point k = (0.5, 0.5, −0.5)", "distance_to_the_next_valence_band_eV": 0.0}, "structure": {"cell": {"a": 5.533, "b": 9.465, "c": 5.74, "beta": 107.21}, "sites": [["Na", "4g", 0, 0.1599, 0], ["Pd", "2c", 0, 0, 0.5], ["In", "4h", 0, 0.336, 0.5], ["O", "4i", 0.2448, 0, 0.3012], ["O", "8j", 0.214, 0.1587, 0.6989]], "relaxed_in": "r²SCAN", "starting_structure": "a calculated one from the Alexandria database"}, "ground_state": {"method": "r²SCAN", "program": "dft", "energy_above_hull_meV_per_atom": 31, "magnetic_order": "none"}, "notes_on_the_results": {"notes": ["HSE06 puts the valence top at zone-boundary point k = (0, 1, 0), so the holes' masses may differ from these."], "on_the_method": {"known_error": "We have no test on bands as narrow as its electrons' and holes', whose masses depend strongly on the functional, and whose real carriers often hop as small polarons."}}, "run_times": {"this_property": ["r²SCAN single point with band energies, 2 runs (11 atoms, 64 k-points): 4 s (bands at 1 k-point) and 10 s (bands at 112 k-points) on 4 vCPUs (AMD EPYC).", "r²SCAN single point with band energies, 4 runs (11 atoms, 64 k-points): from 4 s (bands at 256 k-points) to 16 s (bands at 320 k-points) on 16 vCPUs, summing to 31 s.", "BoltzTraP2, band interpolation and Boltzmann transport (11 atoms, 6 bands, 621 irreducible k-points): 11 s on 4 vCPUs (AMD EPYC).", "Together these used 9.9 vCPU-minutes."]}}